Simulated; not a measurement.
{"formula": "Mg2GeO4", "space_group": "Pnma", "property": "electric field gradients and quadrupole couplings", "method": {"name": "r²SCAN", "program": "dft", "known_error": "In our tests on 74 crystals, 83 quadrupole couplings of various elements lay typically 10% from the measured ones, and within 25% four times in five, though small ones can be far off."}, "notes": ["The gradients are for atoms at rest. Vzz is the tensor's principal value of largest size. A coupling is the size of eQVzz/h, for the isotope's tabulated quadrupole moment Q (Stone, IAEA, INDC(NDS)-0833, 2021). A site's number counts its element's sites in the structure's order.", "The remaining notes are on the crystal's structure and ground state.", "A real form can lie above another if it is made at high pressure or temperature. DFT can also misrank two forms, as r²SCAN puts rutile above anatase, and hcp Co above bcc.", "The gap in r²SCAN is typically 20 to 30% too narrow, by our tests."], "caution": "Some of these results are doubtful; see the notes after them.", "structure": {"cell": {"a": 10.293, "b": 6.023, "c": 4.913}, "sites": [["Mg", "4a", 0, 0, 0], ["Mg", "4c", 0.2243, 0.25, 0.4928], ["Ge", "4c", 0.4053, 0.25, 0.9356], ["O", "4c", 0.06, 0.25, 0.7292], ["O", "4c", 0.4082, 0.25, 0.2883], ["O", "8d", 0.1647, 0.521, 0.2661]], "relaxed_in": "r²SCAN", "starting_structure": "a calculated one from the Materials Project"}, "values": {"sites": {"Mg1": {"Vzz_1e21_V_per_m2": 0.94, "asymmetry": 0.28, "Vzz_axis": "at 84° to its shortest bond (to O)", "isotope": "25Mg", "quadrupole_coupling_size_MHz": 4.54, "highest_NQR_line_MHz": 1.34}, "Mg2": {"Vzz_1e21_V_per_m2": 0.83, "asymmetry": 0.12, "Vzz_axis": "at 84° to its shortest bond (to O)", "isotope": "25Mg", "quadrupole_coupling_size_MHz": 3.98, "highest_NQR_line_MHz": 1.19}, "Ge": {"Vzz_1e21_V_per_m2": -5.06, "asymmetry": 0.82, "isotope": "73Ge", "quadrupole_coupling_size_MHz": 24.0, "highest_NQR_line_MHz": 3.77}, "O1": {"Vzz_1e21_V_per_m2": 7.74, "asymmetry": 0.21, "isotope": "17O", "quadrupole_coupling_size_MHz": 4.79, "highest_NQR_line_MHz": 1.42}, "O2": {"Vzz_1e21_V_per_m2": 9.82, "asymmetry": 0.12, "isotope": "17O", "quadrupole_coupling_size_MHz": 6.08, "highest_NQR_line_MHz": 1.82}, "O3": {"Vzz_1e21_V_per_m2": 8.36, "asymmetry": 0.12, "isotope": "17O", "quadrupole_coupling_size_MHz": 5.17, "highest_NQR_line_MHz": 1.55}}}, "ground_state": {"method": "r²SCAN", "program": "dft", "energy_above_hull_meV_per_atom": 18, "magnetic_order": "none"}, "notes_on_the_results": {"notes": ["Where the asymmetry is near 1, Vzz's sign and axis say little.", "The remaining notes are on the crystal's structure and ground state.", "The crystal lies 18 meV per atom above another structure of this formula, a measured one (COD 9010486) in space group Fd-3m."]}, "run_times": {"this_property": ["r²SCAN single point with electric field gradients (28 atoms, 120 k-points): 7 s on 16 vCPUs (AMD EPYC)."]}}